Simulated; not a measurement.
{"formula": "C8H8OS2", "space_group": "P2_1", "property": "refractive index and optical absorption", "method": {"name": "r²SCAN+rVV10 by independent particles, moved to HSE06's gap, without excitons, local fields, phonons or spin–orbit coupling", "program": "dft", "known_error": "In our tests on three crystals of molecules or rare-gas atoms the refractive index was 6 to 9% too high, partly because their relaxed cells are denser than the measured ones."}, "notes": ["Local fields, which are strong in a molecule or a molecular ion, would lower the index most along its bonds, and can halve the birefringence, though they hardly changed a carbonate's.", "The onsets rest on HSE06's gap, which is too narrow in such crystals, and leave out excitons, which lower a real edge and so take back much of that error, or reverse it. In our two tests, that gap lay 0.3 and 0.4 eV above the measured edge of absorption.", "The remaining notes are on the crystal's structure and ground state.", "In a crystal of molecules, the gap in r²SCAN+rVV10 was typically 35 to 45% narrower than by G₀W₀ in our tests."], "values": {"refractive_index_at_long_wavelengths": 1.88, "electronic_permittivity": 3.53, "refractive_index_at_589_nm": 1.93, "refractive_index_at_589_nm_by_polarisation": {"along b": 1.8, "nearly perpendicular to the bc plane": 1.93, "at 5° from c": 2.05}, "birefringence_at_long_wavelengths": 0.225, "birefringence_at_589_nm": 0.253, "abbe_number": 24, "onset_of_direct_absorption_at_1_per_μm_eV": 4.84, "onset_above_band_gap_eV": 0.33, "onset_of_direct_absorption_at_10_per_μm_eV": 4.89, "direct_absorption_at_589_nm_per_μm": 0, "efficiency_of_an_ideal_solar_cell_0.5_μm_thick_by_direct_absorption_percent": 0.0}, "structure": {"cell": {"a": 7.531, "b": 4.576, "c": 11.511, "beta": 103.52}, "sites": [["C", "2a", -0.0024, 0, 0.218], ["C", "2a", 0.0454, 0.0874, 0.337], ["C", "2a", 0.0866, 0.1202, 0.1361], ["C", "2a", 0.1799, 0.2975, 0.3738], ["C", "2a", 0.2224, 0.33, 0.1726], ["C", "2a", 0.2677, 0.4221, 0.2919], ["C", "2a", 0.326, 0.4568, 0.0895], ["C", "2a", 0.4165, 0.6388, 0.3294], ["H", "2a", 0.023, 0.4916, 0.5992], ["H", "2a", 0.0522, 0.0503, 0.0433], ["H", "2a", 0.1071, 0.3349, 0.81], ["H", "2a", 0.2168, 0.3706, 0.4659], ["H", "2a", 0.2876, 0.3608, 0.0004], ["H", "2a", 0.3098, 0.6938, 0.0815], ["H", "2a", 0.4049, 0.8333, 0.2731], ["H", "2a", 0.4341, 0.7061, 0.4224], ["O", "2a", 0.3538, 0.6957, 0.6069], ["S", "2a", 0.3613, 0.9737, 0.6744], ["S", "2a", 0.4267, 0.884, 0.8625]], "relaxed_in": "r²SCAN+rVV10", "starting_structure": "a measured one from the Crystallography Open Database"}, "ground_state": {"method": "r²SCAN+rVV10", "program": "dft", "energy_above_hull_meV_per_atom": 175, "magnetic_order": "none"}, "notes_on_the_results": {"notes": ["Every transition is moved up by 0.88 eV, which makes the least direct gap 4.82 eV, as in HSE06. The band gap in HSE06 is 4.50 eV, and without phonons nothing is absorbed between the two.", "The transition across r²SCAN+rVV10's least direct gap, at Γ, is weak: its Kane energy 2|p|²/m is 0.02 eV, as a mean over polarisations. The first transition at that point whose mean Kane energy is 1 eV or more lies 0.69 eV higher. But absorption is strong just above that gap, so the transition across the least direct gap doesn't describe the edge.", "The polarisations' onsets lie close together: their spread, from where one reaches 1 per μm to where all do, is 0.01 eV.", "Up to 12 eV, the mean ε₂, smoothed by 0.1 eV, has peaks of 7.1 at 6.0 eV, 1.8 at 7.6 eV and 2.8 at 10.4 eV.", "The remaining notes are on the crystal's structure and ground state.", "Its volume ends 6% smaller than in the measured structure from which it began. The calculation leaves out thermal and zero-point expansion."]}, "run_times": {"this_property": ["HSE06 single point with band energies (38 atoms, 18 k-points, bands at 7 k-points): 68 s on 16 vCPUs (Intel Xeon).", "r²SCAN+rVV10 single point with independent-particle optics (38 atoms, 48 k-points, 24-point k-mesh for the optics, 151 bands, k·p interpolation between the k-points): 43 s on 16 vCPUs (Intel Xeon).", "r²SCAN+rVV10 single point with independent-particle optics (38 atoms, 48 k-points, 1 k-point for the optics, 58 empty bands): 35 s on 16 vCPUs (Intel Xeon).", "Together these used 39 vCPU-minutes."]}}